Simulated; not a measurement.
{"formula": "La(CN2)F", "space_group": "Cmcm", "property": "Bader charges", "method": {"name": "r²SCAN, with Bader's analysis of the density", "program": "our DFT code", "known_error": "In our tests on over 100 crystals, our DFT code's and VASP's mean charges of an element differed by 0.01 e in the median, and by about 0.3 e at most, in perchlorates, where our DFT code's match a calculation with all the electrons."}, "notes": ["A Bader charge is not an oxidation state: in a salt it's usually smaller, and in an alloy it also counts how the atoms share the space.", "Our own script averages the atoms' charges, and gives any maximum of the density on a bond between two like atoms of a non-metal or metalloid to those atoms.", "The remaining notes are on the crystal's structure and ground state.", "The gap in r²SCAN is typically 20 to 30% too narrow, by our tests."], "values": {"mean_charges_e": {"La": 2.25, "C": 1.77, "N": -1.6, "F": -0.82}, "mean_basin_volumes_Å3": {"La": 18.0, "C": 5.5, "N": 14.6, "F": 13.6}}, "structure": {"cell": {"a": 3.876, "b": 8.735, "c": 7.841}, "sites": [["La", "4c", 0, 0.2774, 0.25], ["C", "4a", 0, 0, 0], ["N", "8f", 0, 0.1316, 0.5525], ["F", "4c", 0, 0.5822, 0.25]], "relaxed_in": "r²SCAN", "starting_structure": "a calculated one from the Materials Project"}, "ground_state": {"method": "r²SCAN", "program": "our DFT code", "energy_above_hull_meV_per_atom": 0, "magnetic_order": "none"}, "run_times": {"this_property": ["Our DFT code, r²SCAN single point with Bader charges (10 atoms, 320 k-points): 18 s on 4 vCPUs (AMD EPYC)."]}}